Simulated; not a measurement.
{"formula": "BaSr3Sn4O12", "space_group": "Pm", "property": "refractive index and optical absorption", "method": {"name": "r²SCAN by independent particles, moved to HSE06's gap, without excitons, local fields, phonons or spin–orbit coupling", "program": "dft", "known_error": "In our tests on 54 crystals with direct gaps over 1.2 eV, it missed the refractive index measured below the gap by 3% on average, while Abbe numbers were about a quarter too high, and absorption near the edge was often only half the measured."}, "notes": ["The onsets share the error of HSE06's gap. In our tests on 31 oxides and halides of Zn, Cd, Ga, In, Ge, Sn or Sb, HSE06's gap was nearly always narrower than the measured one, by 0.55 eV on average.", "The remaining notes are on the crystal's structure and ground state.", "The gap of an oxide of Zn, Cd, In or tetravalent Sn in r²SCAN is often half the real one."], "values": {"refractive_index_at_long_wavelengths": 1.95, "electronic_permittivity": 3.79, "refractive_index_at_589_nm": 1.99, "refractive_index_at_589_nm_by_polarisation": {"nearly perpendicular to the ab plane": 1.98, "along b": 1.99, "at 4° from a": 1.99}, "birefringence_at_long_wavelengths": 0.011, "birefringence_at_589_nm": 0.011, "abbe_number": 30, "onset_of_direct_absorption_at_1_per_μm_eV": 3.79, "onset_above_band_gap_eV": 0.5, "onset_of_direct_absorption_at_10_per_μm_eV": 4.44, "direct_absorption_at_589_nm_per_μm": 0, "efficiency_of_an_ideal_solar_cell_0.5_μm_thick_by_direct_absorption_percent": 0.4}, "structure": {"cell": {"a": 5.768, "b": 8.126, "c": 5.757, "beta": 89.8}, "sites": [["Ba", "1a", 0.0054, 0, 0.0071], ["Sr", "1a", 0.4963, 0, 0.5182], ["Sr", "1b", -0.0022, 0.5, 0.9775], ["Sr", "1b", 0.5023, 0.5, 0.4823], ["Sn", "2c", 0.5017, 0.2524, 0.9992], ["Sn", "2c", 1.0019, 0.252, 0.4964], ["O", "1a", 0.544, 0, 0.9779], ["O", "1a", 0.9403, 0, 0.5023], ["O", "1b", 0.0625, 0.5, 0.4958], ["O", "1b", 0.4382, 0.5, 0.0192], ["O", "2c", 0.2341, 0.232, 0.7658], ["O", "2c", 0.2809, 0.2168, 0.2769], ["O", "2c", 0.7312, 0.2866, 0.7273], ["O", "2c", 0.7754, 0.2822, 0.2247]], "relaxed_in": "r²SCAN", "starting_structure": "a calculated one from the Materials Project"}, "ground_state": {"method": "r²SCAN", "program": "dft", "energy_above_hull_meV_per_atom": 10, "magnetic_order": "none"}, "notes_on_the_results": {"notes": ["Every transition is moved up by 0.91 eV, which makes the least direct gap 3.31 eV, as in HSE06. The band gap in HSE06 is 3.29 eV, and without phonons nothing is absorbed between the two.", "The transition across r²SCAN's least direct gap, at Γ, is forbidden or nearly so: its Kane energy 2|p|²/m is under 0.01 eV. The first transition at that point whose mean Kane energy is 1 eV or more lies 0.48 eV higher.", "Direct absorption that is under 1 per μm, but can still matter in a thick piece, begins at the least direct gap of 3.31 eV.", "The polarisations' onsets lie close together: their spread, from where one reaches 1 per μm to where all do, is 0.06 eV.", "Up to 10 eV, the mean ε₂, smoothed, has a peak of 4.9 at 9.6 eV."]}, "run_times": {"this_property": ["HSE06 single point (20 atoms, 32 k-points): 31 s on 16 vCPUs (AMD EPYC).", "r²SCAN single point with independent-particle optics, 2 runs (20 atoms, 72 k-points): 53 s (1 k-point for the optics, 49 empty bands) and 13 min (79 empty bands) on 4 vCPUs (AMD EPYC).", "Together these used 64 vCPU-minutes."]}}